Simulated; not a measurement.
{"formula": "Ag6SeCl12", "space_group": "R-3", "property": "plasma frequency and Fermi velocity", "method": {"name": "r²SCAN+rVV10", "program": "The DFT code and BoltzTraP2 26.3.1", "known_error": "In our tests on 28 metals, its plasma frequencies missed the measured ones by 13% in the median and were mostly too high, most of all in the magnets Fe and FeSn, at 1.7 and 2.6 times the measured."}, "notes": ["BoltzTraP2 interpolated the bands from 742 irreducible k-points. The sums over the Fermi surface are at 300 K, without spin–orbit coupling. The plasma frequency is Drude's, unscreened. All electrons are taken to have one mean free path λ, which isn't calculated. Correlations that make electrons heavier are left out."], "caution": "Some of these results are doubtful; see the notes after them.", "structure": {"cell": {"a": 11.337, "c": 11.802}, "sites": [["Ag", "18f", 0.017, 0.2556, 0.6401], ["Se", "3a", 0, 0, 0], ["Cl", "18f", -0.0097, 0.8222, 0.1209], ["Cl", "18f", 0.0066, 0.195, 0.3815]], "relaxed_in": "r²SCAN+rVV10", "starting_structure": "a calculated one from the Alexandria database"}, "values": {"plasma_frequency_eV": 0.64, "rms_fermi_velocity_1e5_m_per_s": 1.13, "resistivity_times_mean_free_path_1e-16_ohm_m2": 151, "lowest_plasma_frequency_eV": 0.16, "highest_plasma_frequency_eV": 0.78, "resistivity_times_mean_free_path_along_best_axis_1e-16_ohm_m2": 105, "resistivity_times_mean_free_path_along_worst_axis_1e-16_ohm_m2": null}, "ground_state": {"method": "r²SCAN+rVV10", "program": "dft", "energy_above_hull_meV_per_atom": 40, "magnetic_order": "none"}, "notes_on_the_results": {"notes": ["The plasma frequency is 0.78 eV in the ab plane and 0.16 along c, with a root mean square of 0.64. On their own k-mesh, these sums have 0.28 states per eV and atom at the Fermi level.", "The resistivity times λ is 105 × 10⁻¹⁶ Ω m² in the ab plane and 1200 along c, with a harmonic mean of 151. A product of over 999 isn't given as a value, since it is only rough, and the k-mesh's noise can make it far too low.", "A plasma frequency under 0.2 eV may be mostly the k-mesh's noise.", "The remaining notes are on the crystal's structure and ground state.", "The crystal's strongest bonds, judged by their lengths, formed layers before its relaxation, and now form a three-dimensional network.", "The ground state's Fermi level lies about 0.2 eV below a gap of about 1.7 eV, with 2 holes between them for every 19 atoms.", "In our runs, under 1% of the halogen-rich crystals that began from a measured structure were metals without moments. So the real crystal may distort, split its valences or take moments, and have a gap, though HSE06 seldom opened one in such a metal's own structure."]}, "run_times": {"this_property": ["r²SCAN+rVV10 single point with band energies, 8 runs (19 atoms, 5×5×5 k-mesh): from 17 s (bands at 32 k-points) to 2.1 min (bands at 320 k-points) on 16 vCPUs (Intel Xeon), summing to 6.9 min.", "BoltzTraP2, band interpolation and Boltzmann transport, 4 runs (19 atoms, 4 bands): from 2 s (32 irreducible k-points) to 3 s (742 irreducible k-points) on 4 vCPUs (AMD EPYC), summing to 9 s.", "Together these used 1.8 vCPU-hours."]}}